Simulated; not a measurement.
{"formula": "GaSiTe", "space_group": "R-3m", "property": "Bader charges", "method": {"name": "r²SCAN+rVV10, with Bader's analysis of the density", "program": "our DFT code", "known_error": "In our tests on over 100 crystals, our DFT code's and VASP's mean charges of an element differed by 0.01 e in the median, and by about 0.3 e at most, in perchlorates, where our DFT code's match a calculation with all the electrons."}, "notes": ["A Bader charge is not an oxidation state: in a salt it's usually smaller, and in an alloy it also counts how the atoms share the space.", "Our own script averages the atoms' charges, and gives any maximum of the density on a bond between two like atoms of a non-metal or metalloid to those atoms.", "The values leave out spin–orbit coupling.", "The remaining notes are on the crystal's structure and ground state.", "Without spin–orbit coupling, a narrow gap in r²SCAN+rVV10 of a compound of Sb, Te, Hg or Tl can be too wide as well as too narrow."], "structure": {"cell": {"a": 3.982, "c": 34.869}, "sites": [["Ga", "6c", 0, 0, 0.2455], ["Si", "6c", 0, 0, 0.177], ["Te", "6c", 0, 0, 0.3841]], "relaxed_in": "r²SCAN+rVV10", "starting_structure": "a calculated one, made by putting other elements into a structure from the Materials Project or the Crystallography Open Database and relaxing it with the learned potential PET-OMat"}, "values": {"mean_charges_e": {"Ga": 0.51, "Si": -0.01, "Te": -0.49}, "mean_basin_volumes_Å3": {"Ga": 18.3, "Si": 22.2, "Te": 39.3}}, "ground_state": {"method": "r²SCAN+rVV10", "program": "our DFT code", "energy_above_hull_meV_per_atom": 25, "magnetic_order": "none"}, "run_times": {"this_property": ["Our DFT code, r²SCAN+rVV10 single point with Bader charges (6 atoms, 338 k-points): 18 s on 4 vCPUs (AMD EPYC)."]}}